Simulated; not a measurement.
{"formula": "PbCuAsS3", "space_group": "Pmn2_1", "property": "Bader charges", "method": {"name": "r²SCAN, with Bader's analysis of the density", "program": "our DFT code", "known_error": "In our tests on over 100 crystals, our DFT code's and VASP's mean charges of an element differed by 0.01 e in the median, and by about 0.3 e at most, in perchlorates, where our DFT code's match a calculation with all the electrons."}, "notes": ["Sites are numbered by element in the order of the structure's list, and are given only where an element's atoms differ by 0.05 e or more.", "A Bader charge is not an oxidation state: in a salt it's usually smaller, and in an alloy it also counts how the atoms share the space.", "Our own script averages the atoms' charges, and gives any maximum of the density on a bond between two like atoms of a non-metal or metalloid to those atoms.", "The values leave out spin–orbit coupling.", "The remaining notes are on the crystal's structure and ground state.", "r²SCAN puts Cu's and Ag's filled d levels too high, so such a compound's gap is typically 0.6 to 1.1 eV too narrow, and can close.", "With spin–orbit coupling a gap in r²SCAN is usually too narrow, so it needn't be nearer the real one than the gap without."], "caution": "The crystal's structure or ground state is in some doubt; see the notes after the results.", "values": {"mean_charges_e": {"Pb": 1.09, "Cu": 0.51, "As": 0.81, "S": -0.8}, "charges_of_unlike_sites_e": {"S1": -0.78, "S2": -0.84, "S3": -0.81, "S4": -0.79}, "mean_basin_volumes_Å3": {"Pb": 25.1, "Cu": 13.3, "As": 22.8, "S": 25.8}}, "structure": {"cell": {"a": 7.611, "b": 8.148, "c": 8.961}, "sites": [["Pb", "2a", 0, 0.0483, 0], ["Pb", "2a", 0, 0.4189, 0.3081], ["Cu", "4b", 0.239, 0.226, 0.7304], ["As", "2a", 0, -0.0002, 0.4668], ["As", "2a", 0, 0.5671, 0.8815], ["S", "2a", 0, 0.2472, 0.5828], ["S", "2a", 0, 0.7177, 0.0999], ["S", "4b", 0.2249, 0.0467, 0.304], ["S", "4b", 0.2279, 0.3953, 0.9372]], "relaxed_in": "r²SCAN", "starting_structure": "a measured one from the Crystallography Open Database"}, "ground_state": {"method": "r²SCAN", "program": "our DFT code", "energy_above_hull_meV_per_atom": 7, "magnetic_order": "none"}, "notes_on_the_results": {"notes": ["The remaining notes are on the crystal's structure and ground state.", "The ground state's band edges weren't searched for again with spin–orbit coupling, so its gap with that may be too wide."]}, "run_times": {"this_property": ["Our DFT code, r²SCAN single point with Bader charges (24 atoms, 72 k-points): 28 s on 16 vCPUs (AMD EPYC)."]}}